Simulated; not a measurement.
{"formula": "DyOsB2", "space_group": "Pnma", "property": "Mössbauer parameters", "of": {"nucleus": "189Os"}, "method": {"name": "r²SCAN", "program": "our DFT code", "known_error": "These runs use's own PAW data, which differ from the ground state's."}, "notes": ["The parameters are for atoms at rest. Velocities are for the γ ray of 36.2 keV. The coupling is eQVzz, for the ground level's tabulated quadrupole moment Q of +860 mb (Stone, IAEA, INDC(NDS)-0833, 2021).", "The isomer shift is against a source of ¹⁸⁹Ir, from the density at the nucleus by a straight line that is fitted to the measured shifts of 5 sites. So few sites, none of them in an alloy, make the known error itself unsure, and three of them are complex ions, which we calculated in salts of our own choice. We haven't compared this nucleus's calculated couplings with measured ones. Any hyperfine field from the 4f moments of Dy is left out.", "Spin–orbit coupling is left out, which can move the gradients at and beside Os. In our tests it moved some heavy elements' by next to nothing, and Bi's in Bi₂Se₃ by over half.", "The remaining notes are on the crystal's structure and ground state.", "Dy is calculated as trivalent, with its 4f electrons held in the core, so their moment and levels are left out. Its PAW file is pslibrary's, regenerated with an added f projector that was set by agreement with VASP.", "The ground state's values with spin–orbit coupling are our DFT code's without it, plus the changes that VASP finds in r²SCAN, since our DFT code can't add it with our PAW files that hold 4f electrons in the core."], "values": {"sites": {"Os": {"isomer_shift_mm_per_s": -0.05, "quadrupole_coupling_mm_per_s": 11.75, "Vzz_1e21_V_per_m2": 16.5, "asymmetry": 0.74, "Vzz_axis": "at 52° to its shortest bond (to B)"}}}, "structure": {"cell": {"a": 5.871, "b": 5.299, "c": 6.364}, "sites": [["Dy", "4c", 0.0092, 0.25, 0.1647], ["Os", "4c", 0.1771, 0.25, 0.6806], ["B", "8d", 0.137, 0.5822, 0.4598]], "relaxed_in": "r²SCAN", "starting_structure": "a calculated one from the Materials Project"}, "ground_state": {"method": "r²SCAN", "program": "our DFT code", "energy_above_hull_meV_per_atom": 0, "magnetic_order_without_4f_moments": "none"}, "notes_on_the_results": {"notes": ["By Löwdin's projections in our DFT code, Os's d orbitals hold 6.80 electrons, and dxy + dx²−y² − (dxz + dyz)/2 − dz² is −0.22, with z along the axis of Vzz. These counts move charge from anions to cations, so they compare only between sites with like neighbours, and to about 0.03 electron. A positive imbalance makes Vzz more positive, but uneven p orbitals, which aren't counted, often outweigh it."]}, "run_times": {"this_property": ["Our DFT code, r²SCAN single point with electric field gradients (16 atoms, 1,008 k-points): 2.3 min on 4 vCPUs (Intel Xeon).", "Our DFT code, r²SCAN single point with electric field gradients on a coarser k-mesh as a check (16 atoms, 448 k-points): 41 s on 4 vCPUs (Intel Xeon).", "Our DFT code, r²SCAN single point (16 atoms, 448 k-points): 12 s on 16 vCPUs (AMD EPYC).", "Together these used 15 vCPU-minutes."]}}